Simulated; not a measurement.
{"property": "XPS core-level shifts at a defect", "host": "SiGe, ordered as zinc blende (the real alloy is random)", "formula": "SiGe", "space_group": "F-43m", "defect": "Cu on a site of Si", "symbol": "Cu_Si(-3)", "charge": -3, "series": ["Core-level shifts of Cu in SiGe, ordered as zinc blende (the real alloy is random)", "Core-level shifts of the host's atoms around a guest on a site of Si in SiGe, ordered as zinc blende (the real alloy is random)"], "method": "Every value is calculated by DFT, and not measured, in the plane-wave PAW program VASP 6.6.1. The cell has 216 sites, on a lattice from r²SCAN in our DFT code, with one mean-value k-point, a cutoff of 410 eV, a finer grid for the density than usual and the PAW files Cu, Ge_GW and Si_GW. The Ge that gets a hole has Ge_d_GW instead, whose d shell is in the valence, both with the hole and without, but not in the relaxation or the table of atoms. The start is the lowest state of this charge in an earlier search of many sites, shapes and spins, in r²SCAN and HSE06. Its relaxation is in the meta-GGA r²SCAN, as a closed shell. That state's bonds, charges and core levels are used to choose at most three atoms, within 5.5 Å of the defect. On that structure, r²SCAN, the screened hybrid HSE06 and the GGA PBEsol give each one's binding energy as the difference of two total energies (ΔSCF), without and with a whole core hole. Its electron leaves the cell, the valence electrons relax, and the atoms and the other core electrons are held. The hole has no spin, and there is no spin–orbit coupling. Such an energy holds a constant of the PAW file, so only its shift is given, from a reference in the same supercell. Our own code aligns each cell with the perfect one by its far atoms' core levels, and takes out the potential of a charged defect's images, as Kumagai and Oba's point charges (Phys. Rev. B 89, 195205) in the crystal's calculated static permittivity. Bader charges are from critic2, with the smooth valence density summed in the whole density's basins, so they can differ from all-electron ones. The warm-ups start from neutral atoms' density, which in a charged cell draws a harmless warning from VASP's mixer (BRMIX).", "definitions": "A positive shift is to a higher binding energy. It's that between two peaks of one sample, with one Fermi level, in the limit of few defects. A defect that moves the Fermi level also moves all the peaks together, which isn't counted. A charged defect's own potential is counted, with no screening by free carriers or by a nearby defect of the other sign. The initial-state part is from the Kohn–Sham core level in the ground state, and the screening part is the rest, which is negative where the electrons screen the hole better than at the reference. The final state is the one that an SCF with a closed shell reached, and there are no satellites, widths or intensities. Few atoms lie beside a dilute defect, so a shift doesn't show that its peak could be seen. A small v is a vacancy.", "lab_check": "This method missed its lab check, whose mark was a mean miss of 25%. On 36 shifts of a host's atom with one or two known bonds changed, r²SCAN's mean miss was 0.63 eV, or 56% of the measured shifts' mean size (59% in HSE06 and 52% in PBEsol). Of the 34 that were measured at 0.3 eV or more, it gave 33 the right sign and 1 almost no shift, but it gave the smaller shift of Si–H in silicon the wrong sign. All are lines of O, C, Si, Ge or As, so no metal's line was checked, and none was measured at a lone defect in a bulk crystal. They are of the same bond at a surface, at an interface or in a film, where its strain, screening and charge differ. Our shift was too large in 13 of the 14 where our defect was charged (mostly O–H), and too small in 15 of the 22 where it was neutral. On 6 shifts between two forms of a guest, mostly in heavily doped or implanted samples, r²SCAN's mean miss was 2.55 eV (89%), with every sign right. Most of that miss is from two shifts in SiO₂ between forms of opposite charge, which it made about 2.5 times too large.", "known_error": "In our tests in r²SCAN, a cell about twice as large moved 35 shifts at 16 charged defects by a mean 0.02 eV (1.5% of their mean size) and at most 0.08, and 12 shifts at 6 neutral ones by a mean 0.04 eV (6%) and at most 0.15, at a deep defect in silicon. A cutoff of 600 eV with harder PAW files for the light elements moved 20 shifts by a mean 0.01 eV (0.7%). Like atoms' core levels in the perfect cells differ by up to 0.04 eV, and mostly by under 0.01, so a shift of under 0.1 eV means little. Searching 47 defects again, with three times the random moves, found a state that was over 0.1 eV lower at 5 of their 154 stable charges (3%), all in oxides.", "notes": ["With one k-point, atoms that should be alike beside a deep defect in silicon can differ in their places and shifts, and the most shifted of them is the one given. This host's narrow gap probably gives it the same error.", "In our tests on a few gas molecules, the frozen core of this PAW file for Si made Si 2p shifts about 10% larger than all-electron ΔSCF's in PySCF with bonds to F or Cl, and about 20% with bonds to O."], "lines": [{"line": "Cu 2p", "atom": "Cu1", "which": "the defect's own Cu", "neighbours_in_r²SCAN": "4 Ge at 2.29 Å", "against": "the line of Cu_i(+1) in the same crystal", "note": "With the hole in the reference the lowest empty level lies only 0.17 eV in PBEsol above the highest filled one, at this k-point. So some charge may have fallen towards that hole, or another final state may lie close by, and this shift is less sure.", "shift_eV": {"r²SCAN": -2.33, "HSE06": -2.45, "PBEsol": -2.09}, "agreement_between_methods": "The three methods agree on the sign. They span 0.36 eV, or 16% of their mean size.", "parts_in_r²SCAN_eV": {"initial_state": -1.77, "screening": -0.56}, "alignment_and_images_included_in_r²SCAN_eV": -0.79, "reference_sites_in_r²SCAN": [{"neighbours": "4 Si at 2.45 to 2.46 Å and 6 Ge at 2.80 to 2.81 Å"}]}, {"line": "Ge 2p", "atom": "Ge3", "which": "the Ge whose bonds the defect changes most, or one of several such, which is on or near a site of its own, 2.3 Å from the nearest part of the defect", "neighbours_in_r²SCAN": "1 Cu at 2.29 Å and 3 Si at 2.39 Å", "against": "the line of Ge in the perfect crystal", "shift_eV": {"r²SCAN": -1.57, "HSE06": -1.6, "PBEsol": -1.43}, "agreement_between_methods": "The three methods agree on the sign. They span 0.17 eV, or 11% of their mean size.", "parts_in_r²SCAN_eV": {"initial_state": -1.55, "screening": -0.02}, "alignment_and_images_included_in_r²SCAN_eV": -0.57, "reference_sites_in_r²SCAN": [{"neighbours": "4 Si at 2.40 Å", "Bader_charge_e": -0.35}]}, {"line": "Si 2p", "atom": "Si8", "which": "of the Si at and around the defect, the one with the largest initial-state shift, which is on or near a site of its own, 3.9 Å from the nearest part of the defect", "neighbours_in_r²SCAN": "4 Ge at 2.39 to 2.41 Å", "against": "the line of Si in the perfect crystal", "shift_eV": {"r²SCAN": -0.89, "HSE06": -0.9, "PBEsol": -0.83}, "agreement_between_methods": "The three methods agree on the sign. They span 0.07 eV, or 8% of their mean size.", "parts_in_r²SCAN_eV": {"initial_state": -0.86, "screening": -0.03}, "alignment_and_images_included_in_r²SCAN_eV": -0.55, "reference_sites_in_r²SCAN": [{"neighbours": "4 Ge at 2.40 Å", "Bader_charge_e": 0.35}]}], "structure_in_r²SCAN": {"shape": "One Cu lies on a 4-fold site of Si, with 4 Ge at 2.29 Å.", "largest_force_eV_per_Å": 0.03, "triplet_above_the_closed_shell_at_this_structure_and_k_point_eV": 0.59, "nearest_and_most_shifted_atoms": {"columns": "atom, x, y and z (Å from the defect's middle), and initial-state shift (eV; Cu 2p, Ge 2p and Si 2p) from its own site in the perfect crystal, or for one of the defect's own atoms from its reference. The initial-state shifts of Ge are rough here, with the d shell frozen, which has moved them by up to 0.6 eV, or more than their size", "rows": ["Cu1 0.000 0.000 0.000 -1.77", "Ge2 -1.310 -1.345 -1.310 -1.62", "Ge3 1.345 1.311 -1.310 -1.62", "Ge4 -1.311 1.310 1.345 -1.62", "Ge5 1.323 -1.323 1.323 -1.56", "Si6 0.067 2.739 -2.739 -0.86", "Si7 -2.739 -0.067 -2.739 -0.86", "Si8 -2.739 2.739 0.067 -0.86", "Si9 2.759 -2.759 0.056 -0.86", "Si10 2.768 0.042 -2.749 -0.86", "Si11 -0.042 2.749 2.768 -0.86", "Si12 -2.749 -2.768 -0.042 -0.86", "Si13 2.759 -0.055 2.759 -0.86", "Si14 2.769 2.750 -0.042 -0.86", "Si15 0.055 -2.759 2.759 -0.86", "Si16 -0.042 -2.769 -2.750 -0.86"]}, "references": {"Cu_i(+1)": "One Cu lies between the sites, with 4 Si at 2.45 to 2.46 Å and 6 Ge at 2.80 to 2.81 Å."}, "primitive_cell_Å": ["2.7734 -2.7734 0.0000", "-2.7734 0.0000 -2.7734", "2.7734 2.7734 0.0000"], "supercell_matrix": [[3, 6, 3], [3, 0, 3], [3, 0, -3]], "nearest_image_Å": 16.6}, "run_times": ["r²SCAN relaxation in VASP, with core levels and a triplet's single point, 2 runs (216 to 217 atoms): 2,135 to 2,267 s each on 16 vCPUs (AMD EPYC).", "r²SCAN relaxation of the perfect cell in VASP, with core levels (216 atoms): 697 s on 16 vCPUs (AMD EPYC).", "r²SCAN single point in VASP, and its Bader charges in critic2, 3 runs (216 to 217 atoms): 859 to 1,981 s each on 16 vCPUs (AMD EPYC).", "r²SCAN single points without a core hole and with each, in VASP, from a semilocal warm-up, 5 runs (216 to 217 atoms): 925 to 2,205 s each on 16 vCPUs (AMD EPYC, Intel Xeon).", "HSE06 single point without a core hole, in VASP, from a semilocal warm-up, 5 runs (216 to 217 atoms): 1,631 to 3,300 s each on 16 vCPUs (AMD EPYC, Intel Xeon).", "HSE06 single point with a core hole, in VASP, from a semilocal warm-up, 6 runs (216 to 217 atoms): 1,279 to 2,568 s each on 16 vCPUs (AMD EPYC).", "PBEsol single points without a core hole and with each, in VASP, from a semilocal warm-up, 5 runs (216 to 217 atoms): 280 to 1,235 s each on 16 vCPUs (AMD EPYC, Intel Xeon).", "PBEsol single point without a core hole, in VASP, from a semilocal warm-up (216 atoms): 227 s on 16 vCPUs (Intel Xeon)."]}